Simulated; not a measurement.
{"material": "amorphous Hf₇₆Ge₂₄ oxide", "nominal_atomic_percent": {"Ge": 8.0, "Hf": 25.33, "O": 66.67}, "how_its_cells_were_made": "The learned potential PET-MAD-S 1.6 cooled 6 melts of about 100 atoms (starting temperature 4100 to 4500 K) at 89 to 98 K/ps, with its pressure corrected to DFT's, to 45% of their starting temperature, and then to 300 K in a few ps. VASP, in r²SCAN+rVV10 without spin, then relaxed each glass's atoms and volume at 0 K. Springs kept the hot anions from pairing. So fast a quench leaves more disorder than a real glass has, and the composition may really crystallise or unmix.", "cell": "Number 2 of 6. One cell's values scatter about the glass's.", "atoms_in_the_cell": {"Ge": 8, "Hf": 25, "O": 66}, "structure": {"method": "A learned potential's quench, last relaxed in r²SCAN+rVV10 by our DFT code.", "cubic_cell_side_angstrom": 10.698, "positions_angstrom": {"Ge": [[2.17, 0.4, 2.65], [4.46, 2.61, 2.18], [2.74, 3.52, 6.09], [1.46, 9.41, 0.15], [0.35, 5.61, 7.1], [8.36, 8.29, 4.77], [7.41, 5.09, 1.65], [1.46, 4.11, 10.28]], "Hf": [[6.84, 0.33, 1.29], [5.6, 8.2, 2.25], [2.82, 8.8, 5.34], [8.85, 2.56, 7.0], [7.78, 5.65, 7.36], [0.77, 1.14, 5.42], [8.15, 2.47, 3.78], [5.77, 7.27, 5.67], [3.77, 8.75, 8.43], [1.36, 1.28, 8.66], [6.3, 2.93, 9.68], [0.58, 3.32, 3.01], [4.42, 1.09, 7.34], [9.39, 0.11, 9.79], [3.44, 5.88, 3.3], [4.28, 5.85, 0.1], [5.62, 4.11, 4.99], [9.92, 6.58, 10.4], [0.12, 8.69, 7.13], [5.3, 10.66, 4.45], [9.35, 3.2, 0.28], [0.31, 6.41, 3.68], [6.91, 7.91, 9.65], [9.39, 8.62, 1.86], [7.26, 9.97, 7.24]], "O": [[3.09, 10.67, 4.07], [6.29, 9.17, 0.53], [1.73, 9.58, 1.91], [10.16, 2.02, 9.55], [5.57, 1.95, 1.0], [5.02, 2.26, 3.84], [10.09, 4.64, 3.9], [9.52, 1.77, 5.06], [2.07, 8.47, 7.26], [6.19, 0.79, 6.19], [7.06, 4.18, 3.13], [2.43, 1.73, 6.77], [4.21, 4.35, 1.95], [7.24, 0.8, 3.27], [1.67, 5.04, 2.87], [8.35, 0.86, 7.88], [9.58, 4.65, 6.97], [7.85, 1.49, 10.5], [5.98, 5.35, 6.53], [2.26, 2.9, 9.38], [5.63, 9.57, 8.36], [4.92, 7.26, 9.52], [2.19, 7.27, 4.1], [9.02, 9.16, 6.21], [0.1, 2.02, 7.13], [4.14, 7.6, 6.63], [2.88, 1.85, 1.93], [6.26, 6.32, 1.15], [10.54, 8.71, 10.57], [7.37, 3.81, 0.46], [0.97, 0.35, 10.51], [8.87, 10.41, 1.13], [5.26, 10.23, 2.44], [3.56, 4.66, 4.95], [7.44, 3.25, 5.55], [3.04, 0.02, 8.54], [4.98, 4.34, 9.83], [8.16, 6.23, 9.26], [6.94, 7.58, 7.5], [10.52, 4.66, 9.77], [0.22, 6.79, 5.8], [8.37, 7.64, 0.51], [8.21, 9.33, 9.03], [0.69, 1.13, 3.29], [1.63, 2.94, 4.77], [0.97, 9.84, 5.54], [1.81, 4.66, 7.15], [9.13, 5.22, 1.2], [0.71, 3.34, 0.99], [2.7, 8.49, 10.13], [0.02, 7.06, 1.73], [4.12, 10.15, 6.13], [7.58, 8.32, 3.02], [2.33, 5.57, 10.52], [9.38, 2.61, 2.22], [5.37, 1.44, 8.96], [0.07, 10.27, 8.27], [7.94, 6.68, 5.35], [4.69, 8.48, 4.16], [6.75, 9.18, 5.3], [5.41, 6.02, 4.05], [3.95, 7.13, 1.77], [4.46, 3.03, 6.49], [7.57, 3.67, 8.25], [10.7, 6.89, 8.34], [9.9, 8.25, 3.85]]}}, "density": {"method": "The volume that VASP's r²SCAN+rVV10 gave after the learned potential's quench.", "known_error": "It was 4% from the measured density (root mean square) in 45 oxide glasses and dense films.", "g_per_cm3": 8.27}, "thermal_conductivity": {"method": "Calculated by the harmonic theory of Allen and Feldman, in r²SCAN+rVV10 without spin, by our plane-wave PAW DFT code. That relaxed the cell's atoms again at its volume, to 0.003 eV/Å, and found its force constants by perturbation theory, at 500 eV and Γ. They were interpolated to 4×4×4 wavevectors, with the long-ranged forces of the Born charges. A mode's diffusivity sums its couplings to the others by the heat flux, and we gave that sum's delta function a Gaussian's standard deviation of 1.2 meV, which is four spacings of the lower half of the modes. The modes have Bose–Einstein statistics, and the structure is frozen at every temperature. Anharmonicity, the long free paths of sound waves, any electrons' heat and a film's interfaces are left out.", "known_error": "It usually reads low, and it failed its check on films. For about 55 bulk oxide glasses at room temperature, it gave a median 0.8 of the measured value, and 0.65 to 1.1 for eight in ten. About a quarter of those were measured as diffusivities, which we multiplied by our own heat capacities. For 19 oxide and nitride films the median was 0.8 too, but that range was 0.5 to 1.6, and it predicted the changes between one laboratory's films no better than assuming none. In–Zn and In–Ga–Zn oxides read 0.45 to 0.75, and no oxide of Hf or Zr could be checked. Other temperatures are nearly unchecked, and the cold values can be much lower still, as Si₃N₄'s was at 100 K.", "at_300_k_w_per_m_k": 0.745, "along_x_y_and_z_at_300_k_w_per_m_k": [0.759, 0.735, 0.742], "by_temperature_w_per_m_k": {"100 K": 0.366, "150 K": 0.503, "200 K": 0.609, "250 K": 0.688, "300 K": 0.745, "400 K": 0.818, "500 K": 0.86, "600 K": 0.885}}, "dielectric_response": {"method": "Perturbation theory in r²SCAN+rVV10 by our DFT code, on a shifted 2×2×2 mesh, with the ions' part from the harmonic modes at Γ. One soft mode can dominate that part in a cell.", "known_error": "These weren't themselves checked against measurements. In 356 oxide cells both constants were a median 2% above those of a method in VASP, whose static constant erred by about 25% against measured oxides. That one was 1.6 to 1.8 times too high for five of nine films with much La or Zr, and only 0.4 to 0.6 of the four highest measured constants, those of Nb₂O₅, SrTa₂O₆, LaLuO₃ and a bismuth borate.", "electronic_dielectric_constant": 4.08, "static_dielectric_constant": 14.6, "mean_born_charges_e": {"Ge": 3.61, "Hf": 4.92, "O": -2.3}}, "run_times": ["r²SCAN+rVV10 relaxation, perturbation theory with a field and Allen–Feldman sums in our DFT code (99 atoms): 822 s on 16 vCPUs (AMD EPYC)."]}